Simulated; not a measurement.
{"formula": "BaMoF7", "space_group": "P2_1/c", "property": "magnetic ground state among collinear orders", "method": {"name": "r²SCAN+U (U = 2.7 eV on Mo)", "program": "dft", "known_error": "On oxides and halides with a U in our tests, it told rightly whether a magnet has a net moment or is an antiferromagnet in 158 of 184, missed measured ordered moments by 0.3 μB on average, and gave an order to 10 of 11 that really have none. Its competing phases and elements may have used any of our builds. Put on one zero, their energies agreed within 0.13 meV per atom in nine of ten, but about one magnetic run in fifty ended in another state."}, "notes": ["The moments are spins alone, and a site's is that within a sphere whose radius is about 0.4 of its atom's shortest bond. That holds only a third to three quarters of a 4d or 5d ion's spin.", "A label such as F4 counts that element's sites, in the structure's order.", "This is the lowest state found from 14 collinear starts.", "The gap in r²SCAN+U may be too narrow, but a U on Mo or W can also open a gap in a crystal that is really a metal.", "A U can give moments to a compound with one d electron that really has none, as it does the metal SrVO₃, and VO₂, whose ions really pair."], "caution": "Some of these results are doubtful; see the notes after them.", "structure": {"cell": {"a": 5.437, "b": 9.92, "c": 10.207, "beta": 92.18}, "sites": [["Ba", "4e", 0.1938, 0.1719, 0.0075], ["Mo", "4e", 0.3323, 0.6038, 0.1848], ["F", "4e", 0.0525, 0.6943, 0.2411], ["F", "4e", 0.1134, 0.54, 0.6187], ["F", "4e", 0.179, 0.0552, 0.6254], ["F", "4e", 0.2702, 0.6971, 0.022], ["F", "4e", 0.3805, 0.0332, 0.3776], ["F", "4e", 0.3853, 0.5426, 0.3621], ["F", "4e", 0.4668, 0.2454, 0.7622]], "relaxed_in": "r²SCAN+U (U = 2.7 eV on Mo)", "starting_structure": "a calculated one from the Materials Project"}, "values": {"magnetic_order": "ferromagnetic", "kind_of_order_is_decided_in_this_method": false, "net_moment_μB_per_formula_unit": 1.0, "magnetisation_T": 0.085, "site_moments_μB": {"Mo": 0.52, "F4": 0.03}}, "ground_state": {"method": "r²SCAN+U", "program": "dft", "energy_above_hull_meV_per_atom": 81}, "notes_on_the_results": {"notes": ["The lowest orders that were compared lie within 1 meV per magnetic atom of each other, so in this method the crystal would order only below about 10 K, if at all, unless other pairs of spins couple more strongly.", "The crystal lies 81 meV per atom above another structure of this formula, one built by analogy with a form of SrTaF₇, in space group P2_1/m.", "The magnetic order is undecided, since the lowest states are too close to rank with confidence. One of them has opposed spins and no net moment, and the values are for another.", "The electrons with a U may settle in several states, and this is the lowest that a search found in this cell."]}}